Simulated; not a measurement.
{"formula": "Ba2YInSe5", "space_group": "Cmc2_1", "property": "Seebeck coefficient against doping and temperature", "of": {"carriers": "holes"}, "method": {"name": "Boltzmann equation at a constant relaxation time, on HSE06's bands with spin–orbit coupling, as our own script fitted them to its levels and r²SCAN's", "program": "The DFT code and BoltzTraP2 26.3.1", "known_error": "In our only tests with gaps over 1 eV in r²SCAN, on three oxides and TiCoSb, whose gaps reach 2.2 eV, it fell short of all 14 measured coefficients, typically by a third. Our checks add no k-points between the lines that a note describes, so a value can occasionally be off by several times what they show, above all where many bands cross near an edge, as in a supercell."}, "notes": ["Each mass is that of one parabolic band with as many holes and the same conductivity or Seebeck coefficient.", "The values without an axis are for grains of all orientations side by side.", "While one sign of carrier conducts, the coefficient depends on how the relaxation time changes with energy, and not on its length. The second set of values has scattering in proportion to the density of states, which in doped crystals missed measurements by more, nearly always falling short, and sometimes had the wrong sign.", "The highest power factor is sought among the dopings of 10¹⁷ to 10²¹ per cm³ that give the coefficient the carriers' own sign, and leave the Fermi level within 0.5 eV of the gap.", "Doping only moves the Fermi level in the static crystal's bands, which is crude at 10²¹ per cm³. Phonon drag and polarons are left out, and whether the crystal can be so doped or so heated isn't calculated.", "The remaining notes are on the crystal's structure and ground state.", "The gap in r²SCAN+rVV10 is typically 20 to 30% too narrow, by our tests."], "values": {"net_doping_per_cm3": [1e+18, 1e+19, 1e+20, 1e+21], "seebeck_coefficient_microvolt_per_K": {"300 K": [477, 285, 135, 36], "600 K": [601, 404, 220, 73], "900 K": [665, 467, 274, 107]}, "seebeck_coefficient_with_scattering_by_density_of_states_microvolt_per_K": {"300 K": [394, 203, 60, -3], "600 K": [509, 313, 135, 13], "900 K": [578, 380, 190, 37]}, "seebeck_coefficient_by_axis_microvolt_per_K": {"a": {"300 K": [504, 313, 162, 50], "600 K": [636, 439, 252, 102], "900 K": [705, 507, 314, 146]}, "b": {"300 K": [460, 268, 114, 34], "600 K": [578, 382, 200, 54], "900 K": [639, 442, 249, 74]}, "c": {"300 K": [500, 309, 152, 20], "600 K": [610, 412, 222, 59], "900 K": [661, 463, 268, 92]}}, "conductivity_over_relaxation_time_1e18_per_ohm_m_s": {"300 K": [0.032, 0.31, 2.6, 16], "600 K": [0.024, 0.23, 2.2, 14], "900 K": [0.018, 0.18, 1.7, 12]}, "conductivity_over_relaxation_time_by_axis_1e18_per_ohm_m_s": {"a": {"300 K": [0.019, 0.19, 1.8, 17], "600 K": [0.018, 0.18, 1.8, 16], "900 K": [0.017, 0.17, 1.6, 15]}, "b": {"300 K": [0.058, 0.55, 4.0, 21], "600 K": [0.036, 0.35, 3.1, 17], "900 K": [0.025, 0.25, 2.3, 14]}, "c": {"300 K": [0.02, 0.2, 1.9, 12], "600 K": [0.017, 0.17, 1.6, 10], "900 K": [0.013, 0.13, 1.3, 8.6]}}, "undoped_seebeck_coefficient_microvolt_per_K": {"900 K": -750}, "undoped_seebeck_coefficient_with_scattering_by_density_of_states_microvolt_per_K": {"900 K": -1058}, "undoped_seebeck_coefficient_by_axis_microvolt_per_K": {"a": {"900 K": -939}, "b": {"900 K": -68}, "c": {"900 K": -843}}, "undoped_conductivity_over_relaxation_time_1e18_per_ohm_m_s": {"900 K": 2.9e-05}, "undoped_conductivity_over_relaxation_time_by_axis_1e18_per_ohm_m_s": {"a": {"900 K": 4.4e-05}, "b": {"900 K": 1.6e-05}, "c": {"900 K": 2.6e-05}}, "undoped_carriers_of_each_sign_per_cm3": {"900 K": 270000000000000.0}, "fermi_level_below_the_valence_band_top_eV": {"300 K": [-0.08, -0.01, 0.07, 0.24], "600 K": [-0.23, -0.11, 0.03, 0.22], "900 K": [-0.41, -0.23, -0.04, 0.19]}, "conductivity_mass_in_electron_masses": {"300 K": [0.87, 0.9, 1.1, 1.7], "600 K": [1.2, 1.2, 1.3, 2.0], "900 K": [1.5, 1.6, 1.6, 2.3]}, "seebeck_mass_in_electron_masses": {"300 K": [0.88, 0.91, 1.1, 1.2], "600 K": [1.1, 1.2, 1.2, 1.3], "900 K": [1.3, 1.3, 1.3, 1.3]}, "highest_power_factor_over_relaxation_time_1e10_W_per_m_K2_s": {"300 K": 5.1, "600 K": 12, "900 K": 17}, "doping_at_that_power_factor_per_cm3": {"300 K": 2e+20, "600 K": 3e+20, "900 K": 4e+20}, "seebeck_coefficient_at_that_power_factor_microvolt_per_K": {"300 K": 102, "600 K": 151, "900 K": 168}, "gap_of_these_bands_eV": 1.92}, "structure": {"cell": {"a": 4.27, "b": 18.811, "c": 13.322}, "sites": [["Ba", "4a", 0, 0.1172, 0], ["Ba", "4a", 0, 0.1325, 0.3679], ["Y", "4a", 0, 0.2107, 0.6639], ["In", "4a", 0, 0.4482, 0.2449], ["Se", "4a", 0, 0.05, 0.6314], ["Se", "4a", 0, 0.291, 0.0238], ["Se", "4a", 0, 0.3129, 0.3127], ["Se", "4a", 0, 0.3568, 0.6813], ["Se", "4a", 0, 0.4948, 0.9163]], "relaxed_in": "r²SCAN+rVV10", "starting_structure": "a measured one from the Crystallography Open Database"}, "ground_state": {"method": "r²SCAN+rVV10", "program": "dft", "energy_above_hull_meV_per_atom": 0, "magnetic_order": "none"}, "notes_on_the_results": {"notes": ["The bands are r²SCAN's, corrected by a fit to HSE06's own levels at 36 k-points. Near the edges the fit misses a point that is left out of it by about 2 meV, on average.", "The bands have a gap of 1.92 eV, against a gap of 1.51 eV in r²SCAN with spin–orbit coupling.", "The sums count the calculated bands' states within 1.2 eV of the band edges, with BoltzTraP2's limit on the Fermi function's argument (fd._FD_XMAX) set to 60. For the second set, our script finds the mean squared velocity at each energy in bins of 0.005 meV, on up to eight randomly shifted k-meshes.", "BoltzTraP2 interpolated the bands from 405 k-points that symmetry leaves distinct, and misses further points near the edges by about 1 meV. The crystal's lattice planes lie up to 13.3 Å apart, so each k-point near a band edge was put on a line of 16 across the zone, at right angles to those planes. As a check, the sums were repeated with lines of half as many, and with a Fourier series that is smoother from one line to the next, each time with other random shifts. That changes the given tables of Seebeck coefficients and conductivities by 3% or less, with a coefficient's size taken as at least 86 μV/K and at most 500.", "The undoped values hang on the gap, and the coefficient above all on the assumption that electrons and holes have the same relaxation time. At 900 K they hold only for a perfect crystal, since a real one's defects can outnumber so few carriers. At 300 and 600 K so few carriers cross the gap that they aren't given."]}, "run_times": {"this_property": ["r²SCAN single point, 2 runs (18 atoms): 20 s (20 k-points) and 53 s (80 k-points) on 4 vCPUs (AMD EPYC).", "r²SCAN single point with band energies (18 atoms, 20 k-points, bands at 48 k-points): 21 s on 16 vCPUs (AMD EPYC).", "r²SCAN single point with band energies (18 atoms, 20 k-points, bands at 4 k-points): 43 s on 4 vCPUs (AMD EPYC).", "r²SCAN+SOC single point with band energies, 4 runs (18 atoms, 20 k-points): from 28 s (bands at 6 k-points) to 1.9 min (bands at 54 k-points) on 16 vCPUs (AMD EPYC), summing to 5.2 min.", "Gaussian-process model of a hybrid's correction to the bands, 3 runs: 1 s each on 4 vCPUs (AMD EPYC), summing to 3 s.", "HSE06+SOC single point with band energies, 5 runs (18 atoms, 10 k-points, bands at 6 k-points, light settings): 2.5 to 3.2 min each on 32 vCPUs (AMD EPYC), summing to 14 min.", "r²SCAN+SOC single point with band energies, 5 runs (18 atoms, 20 k-points, bands at 64 k-points): 2.7 to 7.6 min each on 16 vCPUs (Intel Xeon), summing to 26 min.", "BoltzTraP2, band interpolation and Boltzmann transport, 3 runs (18 atoms, 36 bands): from 20 s (215 irreducible k-points) to 29 s (405 irreducible k-points) on 4 vCPUs (Intel Xeon), summing to 75 s.", "Together these used 16 vCPU-hours."]}}